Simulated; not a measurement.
{"formula": "MgGeN2", "space_group": "Pna2_1", "property": "Raman spectrum", "method": {"name": "harmonic modes at Γ, from force constants, Born charges and Raman tensors by perturbation theory in r²SCAN, with Placzek's formula for a powder's areas at 532 nm and 300 K, off resonance", "program": "The DFT code, with our own scripts for the modes, their symmetries and their areas", "known_error": "In our tests on 40 insulators, half of 110 measured Raman lines were met within 1.4%, and nine in ten within 7%; the line of largest area was the one that is measured strongest in 8 of 10 crystals (whose spectra we took from memory), and no efficiency was set against a measured one."}, "notes": ["Strongest means of largest area. Widths aren't calculated, and a narrow line may stand taller.", "Stability away from Γ wasn't calculated.", "The remaining notes are on the crystal's structure and ground state.", "The gap in r²SCAN is typically 20 to 30% too narrow, by our tests."], "values": {"lines_allowed_by_symmetry": 45, "strongest_line_cm-1": 596, "strongest_line_percent_of_area": 52, "strongest_line_efficiency_1e-9_per_cm_per_sr": 170, "total_efficiency_1e-9_per_cm_per_sr": 320, "lines": [{"frequency_cm-1": 167, "symmetry": "A1", "area_percent_of_strongest": 5, "kinetic_energy_and_motion": "Ge 72%, N 16%"}, {"frequency_cm-1": 236, "symmetry": "A1", "area_percent_of_strongest": 6, "kinetic_energy_and_motion": "Mg 56%, Ge 24%, N 20%"}, {"frequency_cm-1": 512, "symmetry": "A1", "area_percent_of_strongest": 5, "kinetic_energy_and_motion": "N 73%, Mg 27%"}, {"frequency_cm-1": 586, "symmetry": "B1", "area_percent_of_strongest": 6, "kinetic_energy_and_motion": "N 86%; stretches Ge–N"}, {"frequency_cm-1": 586, "symmetry": "A1", "area_percent_of_strongest": 15, "kinetic_energy_and_motion": "N 81%; stretches Ge–N"}, {"frequency_cm-1": 596, "symmetry": "A1", "area_percent_of_strongest": 100, "kinetic_energy_and_motion": "N 99%"}, {"frequency_cm-1": 617, "symmetry": "B2", "area_percent_of_strongest": 2, "kinetic_energy_and_motion": "N 83%; stretches Ge–N"}, {"frequency_cm-1": 694, "symmetry": "A1", "area_percent_of_strongest": 10, "kinetic_energy_and_motion": "N 92%; stretches Ge–N"}, {"frequency_cm-1": 737, "symmetry": "A2", "area_percent_of_strongest": 7, "kinetic_energy_and_motion": "N 94%; stretches Ge–N"}, {"frequency_cm-1": 793, "symmetry": "B1", "area_percent_of_strongest": "<1", "kinetic_energy_and_motion": "N 94%; stretches Ge–N"}], "other_lines_cm-1": [168, 169, 199, 229, 233, 250, 260, 289, 297, 298, 302, 319, 328, 329, 357, 368, 375, 388, 402, 462, 475, 490, 494, 516], "optical_modes_by_where_symmetry_allows_them": {"Raman": "12A2", "Raman and infrared": "11A1 + 11B1 + 11B2"}, "mean_electronic_permittivity": 4.64}, "structure": {"cell": {"a": 5.498, "b": 6.606, "c": 5.171}, "sites": [["Mg", "4a", 0.0849, 0.1234, 0], ["Ge", "4a", 0.0736, 0.6258, 0.0078], ["N", "4a", 0.0598, 0.6066, 0.3673], ["N", "4a", 0.1006, 0.1439, 0.406]], "relaxed_in": "r²SCAN", "starting_structure": "a calculated one from the Materials Project"}, "ground_state": {"method": "r²SCAN", "program": "dft", "energy_above_hull_meV_per_atom": 0, "magnetic_order": "none"}, "notes_on_the_results": {"notes": ["Of the 45 lines, 10 are described in full, and 11 of the highest aren't listed at all. What is described has about 81% of the area, and takes in the 8 strongest.", "Polar modes are given at their transverse frequencies, with only the Raman area that is scattered near those. Their longitudinal and oblique waves scatter at other frequencies, up to 834 cm⁻¹, and are left out of the lines, the total and the shares.", "The remaining notes are on the crystal's structure and ground state.", "An estimate puts this formula's other structure higher. It rests on a stored DFT result in the DFT code's r²SCAN+rVV10, shifted by a fit to the scale of the DFT code's r²SCAN. Only the shift depends on a structure that a learned potential relaxed."]}, "run_times": {"this_property": ["r²SCAN DFPT Γ-point phonons, permittivity and Born charges with their ground state (16 atoms, 54 k-points, 360-point k-mesh for the field's response in a reduced basis): 4.0 min on 16 vCPUs (AMD EPYC).", "r²SCAN DFPT Raman tensors and χ⁽²⁾ with their ground state (16 atoms, 3×3×3 k-mesh, 288-point k-mesh for the field's response in a reduced basis): 18 min on 16 vCPUs (AMD EPYC).", "Together these used 6.0 vCPU-hours."]}}